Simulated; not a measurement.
{"formula": "Ti2MnPdPt2Al2", "space_group": "P-4m2", "property": "electric field gradients and quadrupole couplings", "method": {"name": "r²SCAN", "program": "our DFT code", "known_error": "These runs use our DFT code's usual PAW data, as the ground state did."}, "notes": ["The gradients are for atoms at rest. Vzz is the tensor's principal value of largest size. A coupling is the size of eQVzz/h, for the isotope's tabulated quadrupole moment Q (Stone, IAEA, INDC(NDS)-0833, 2021). A site's number counts its element's sites in the structure's order.", "Spin–orbit coupling is left out, which can move the gradients at and beside Pt. In our tests it moved some heavy elements' by next to nothing, and Bi's in Bi₂Se₃ by over half.", "The gradients are those of the magnetic state, whose order, uneven filling of the orbitals or slight distortion can give a site a gradient or an asymmetry that the structure's symmetry forbids. Where it makes a site's atoms differ, the largest is given. An NQR line leaves out the hyperfine field of that order, which would split it.", "The remaining notes are on the crystal's structure and ground state.", "r²SCAN can give a metal moments that are too large, or that the real one lacks, and can choose the wrong order."], "caution": "Some of these results are doubtful; see the notes after them.", "structure": {"cell": {"a": 4.368, "c": 6.194}, "sites": [["Ti", "2g", 0, 0.5, 0.2455], ["Mn", "1a", 0, 0, 0], ["Pd", "1c", 0.5, 0.5, 0.5], ["Pt", "1b", 0.5, 0.5, 0], ["Pt", "1d", 0, 0, 0.5], ["Al", "2g", 0, 0.5, 0.748]], "relaxed_in": "r²SCAN", "starting_structure": "a calculated one from the Open Quantum Materials Database"}, "values": {"sites": {"Ti": {"Vzz_1e21_V_per_m2": -0.26, "asymmetry": 0.23, "isotope": "49Ti", "quadrupole_coupling_size_MHz": 1.57, "highest_NQR_line_MHz": 0.335}, "Mn": {"Vzz_1e21_V_per_m2": -0.17, "asymmetry": 0.0, "isotope": "55Mn", "quadrupole_coupling_size_MHz": 1.36, "highest_NQR_line_MHz": 0.408}, "Pd": {"Vzz_1e21_V_per_m2": 1.24, "asymmetry": 0.0, "isotope": "105Pd", "quadrupole_coupling_size_MHz": 19.7, "highest_NQR_line_MHz": 5.92}, "Pt1": {"Vzz_1e21_V_per_m2": 5.91, "asymmetry": 0.0, "Vzz_axis": "along c"}, "Pt2": {"Vzz_1e21_V_per_m2": -5.54, "asymmetry": 0.0, "Vzz_axis": "along c"}, "Al": {"Vzz_1e21_V_per_m2": -0.38, "asymmetry": 0.76, "isotope": "27Al", "quadrupole_coupling_size_MHz": 1.33, "highest_NQR_line_MHz": 0.367}}}, "ground_state": {"method": "r²SCAN", "program": "our DFT code", "energy_above_hull_meV_per_atom": 47, "magnetic_order": "antiferromagnetic"}, "notes_on_the_results": {"notes": ["The gradient at Pd, Pt1 and Pt2 is what is left of large parts that cancel. In our repeats of gradients over 0.3 × 10²¹ V/m² that passed our other checks, our DFT code's and VASP's sizes differed by over a quarter at 3 of 36 sites of Pd.", "At Ti, Mn, Pd and Al, a coarser mesh of k-points may change the gradient by up to a quarter, or by 0.04 × 10²¹ V/m² where it is small.", "We haven't compared a gradient at Pt1 and Pt2 with measurement, so the known error doesn't cover it."]}, "run_times": {"this_property": ["Our DFT code, r²SCAN single point with electric field gradients (16 atoms, 864 k-points, spin-polarised): 3.0 min on 16 vCPUs (Intel Xeon).", "Our DFT code, r²SCAN single point with electric field gradients on a coarser k-mesh as a check (16 atoms, 360 k-points, spin-polarised): 2.1 min on 4 vCPUs (Intel Xeon).", "Together these used 57 vCPU-minutes."]}}